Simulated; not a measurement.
{"formula": "K3CoRh2Se6", "space_group": "C2/m", "property": "Bader charges", "method": {"name": "r²SCAN, with Bader's analysis of the density", "program": "our DFT code", "known_error": "In our tests on over 100 crystals, our DFT code's and VASP's mean charges of an element differed by 0.01 e in the median, and by about 0.3 e at most, in perchlorates, where our DFT code's match a calculation with all the electrons."}, "notes": ["A Bader charge is not an oxidation state: in a salt it's usually smaller, and in an alloy it also counts how the atoms share the space.", "Our own script averages the atoms' charges, and gives any maximum of the density on a bond between two like atoms of a non-metal or metalloid to those atoms."], "values": {"mean_charges_e": {"K": 0.77, "Co": 0.66, "Rh": 0.36, "Se": -0.62}, "mean_basin_volumes_Å3": {"K": 20.7, "Co": 11.1, "Rh": 16.4, "Se": 27.0}}, "structure": {"cell": {"a": 6.573, "b": 11.385, "c": 7.488, "beta": 107.01}, "sites": [["K", "2a", 0, 0, 0], ["K", "4g", 0, 0.3299, 0], ["Co", "2d", 0, 0.5, 0.5], ["Rh", "4h", 0, 0.1666, 0.5], ["Se", "4i", 0.2317, 0, 0.6698], ["Se", "8j", 0.2186, 0.3376, 0.6686]], "relaxed_in": "r²SCAN", "starting_structure": "a calculated one from the Alexandria database"}, "ground_state": {"method": "r²SCAN", "program": "our DFT code", "energy_above_hull_meV_per_atom": 37, "magnetic_order": "none"}, "notes_on_the_results": {"notes": ["The remaining notes are on the crystal's structure and ground state.", "At its size, the gap in r²SCAN is typically 20 to 40% too narrow, by our tests, and can be under half the real one."]}, "run_times": {"this_property": ["Our DFT code, r²SCAN single point with Bader charges (12 atoms, 180 k-points): 49 s on 4 vCPUs (Intel Xeon)."]}}